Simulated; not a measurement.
{"formula": "AgAlSe2", "space_group": "I-42d", "property": "electric field gradients and quadrupole couplings", "method": {"name": "r²SCAN", "program": "dft", "known_error": "In our tests on 74 crystals, 83 quadrupole couplings of various elements lay typically 10% from the measured ones, and within 25% four times in five, though small ones can be far off."}, "notes": ["The gradients are for atoms at rest. Vzz is the tensor's principal value of largest size. A coupling is the size of eQVzz/h, for the isotope's tabulated quadrupole moment Q (Stone, IAEA, INDC(NDS)-0833, 2021).", "The remaining notes are on the crystal's structure and ground state.", "r²SCAN puts Cu's and Ag's filled d levels too high, so such a compound's gap is typically 0.6 to 1.1 eV too narrow, and can close."], "caution": "Some of these results are doubtful; see the notes after them.", "values": {"sites": {"Ag": {"Vzz_1e21_V_per_m2": 4.51, "asymmetry": 0.0}, "Al": {"Vzz_1e21_V_per_m2": -0.08, "asymmetry": 0.0, "Vzz_axis": "along c", "isotope": "27Al", "quadrupole_coupling_size_MHz": 0.283, "highest_NQR_line_MHz": 0.085}, "Se": {"Vzz_1e21_V_per_m2": -11.2, "asymmetry": 0.84}}}, "structure": {"cell": {"a": 6.001, "c": 10.935}, "sites": [["Ag", "4a", 0, 0, 0], ["Al", "4b", 0, 0, 0.5], ["Se", "8d", 0.2875, 0.25, 0.125]], "relaxed_in": "r²SCAN", "starting_structure": "a measured one from the Crystallography Open Database"}, "ground_state": {"method": "r²SCAN", "program": "dft", "energy_above_hull_meV_per_atom": 0, "magnetic_order": "none"}, "notes_on_the_results": {"notes": ["By Löwdin's projections, Al's p orbital along the axis of Vzz holds 0.55 electrons, and the two across it 0.55 each on average. These counts move charge from anions to cations, so they compare only between sites with like neighbours, and to about 0.03 electron. So small an imbalance says little about the gradient.", "Where the asymmetry is near 1, Vzz's sign and axis say little."]}, "run_times": {"this_property": ["r²SCAN single point with electric field gradients (8 atoms, 200 k-points): 6 s on 4 vCPUs (AMD EPYC).", "r²SCAN single point (8 atoms, 200 k-points): 11 s on 4 vCPUs (AMD EPYC).", "Together these used 68 vCPU-seconds."]}}